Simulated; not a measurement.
{"formula": "Bi2GeO5", "space_group": "Pnma", "property": "band gap under pressure", "method": {"name": "r²SCAN, from cells of slightly less and more volume with the shape and atoms relaxed, at 0 K", "program": "dft", "known_error": "In our tests of r²SCAN on nine mostly stiff crystals without moments, the gap's dE/d ln V was on average 1.0 eV from the measured one and its dE/dP 7 meV per GPa, though a soft crystal's error per GPa can be many times that."}, "notes": ["The slopes leave out spin–orbit coupling, which can change them.", "The remaining notes are on the crystal's structure and ground state.", "A real form can lie above another if it is made at high pressure or temperature. DFT can also misrank two forms, as r²SCAN puts rutile above anatase, and hcp Co above bcc.", "With spin–orbit coupling a gap in r²SCAN is usually too narrow, so it needn't be nearer the real one than the gap without."], "caution": "Some of these results are doubtful; see the notes after them.", "values": {"gap_slope_with_pressure_meV_per_GPa": null, "gap_slope_with_log_volume_eV": null, "least_direct_gap_slope_with_log_volume_eV": null, "hydrostatic_bulk_modulus_GPa": 42.7}, "structure": {"cell": {"a": 11.172, "b": 3.924, "c": 10.954}, "sites": [["Bi", "4c", 0.0678, 0.25, 0.2123], ["Bi", "4c", 0.1425, 0.25, 0.5448], ["Ge", "4c", 0.2124, 0.25, 0.8569], ["O", "4c", 0.0091, 0.25, 0.3963], ["O", "4c", 0.0636, 0.25, 0.8098], ["O", "4c", 0.2549, 0.25, 0.0148], ["O", "4c", 0.2611, 0.25, 0.369], ["O", "4c", 0.3199, 0.25, 0.7363]], "relaxed_in": "r²SCAN", "starting_structure": "a calculated one from the Materials Project"}, "ground_state": {"method": "r²SCAN", "program": "dft", "energy_above_hull_meV_per_atom": 52, "band_gap_eV": 2.87, "band_gap_with_spin_orbit_eV": 2.51, "magnetic_order": "none"}, "notes_on_the_results": {"notes": ["With 2% less and more volume (steps of 0.02 in ln V), and the shape and atoms relaxed, the pressure changes by +0.96 and −0.75 GPa, which is a bulk modulus of 42.7 GPa. Each 1% of volume changes a by 0.16%, b by 0.15% and c by 0.69%.", "The r²SCAN gap changes by +19 meV when squeezed and by −10 meV when stretched. Those make no single slope. The squeezed side alone gives a dE/d ln V of −0.96 eV and the stretched side −0.48, and neither counts as a result.", "The least direct gap changes by −24 meV when squeezed and by +34 meV when stretched. Those make no single slope. The squeezed side alone gives a dE/d ln V of 1.19 eV and the stretched side 1.70, and neither counts as a result.", "Its elastic constants didn't settle whether the structure is mechanically stable, and these results are for it with its symmetry kept.", "The remaining notes are on the crystal's structure and ground state.", "Another structure of this formula, one from the Materials Project in space group Cmc2_1, lies 44 meV per atom below the crystal.", "The ground state's band edges weren't searched for again with spin–orbit coupling, so its gap with that may be too wide.", "Without spin–orbit coupling, a wide gap in r²SCAN of an oxide of Bi is typically within about 10% of the measured edge of absorption."]}, "run_times": {"this_property": ["r²SCAN relaxation in a fixed cell, 6 runs (32 atoms, 90 k-points): from 15 s (2 steps) to 74 s (7 steps) on 16 vCPUs, summing to 3.7 min.", "r²SCAN single point with band energies, 3 runs (32 atoms, 20 k-points, bands at 25 k-points): 8 to 9 s each on 16 vCPUs (AMD EPYC), summing to 26 s.", "Together these used 66 vCPU-minutes."]}}